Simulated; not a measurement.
{"formula": "CsFeBP2O8(OH)", "space_group": "P2_1/c", "property": "altermagnetism and spin splitting", "method": {"name": "r²SCAN+U (U = 2.5 eV on Fe)", "program": "dft", "known_error": "Its classing of a given order agreed with a second analysis for all 137 antiferromagnets in our tests, and r²SCAN overstated the largest splitting by 40% in the one metal that we set against photoemission (Yang et al., arXiv:2405.12575)."}, "notes": ["These values belong to the calculated collinear order, which may well not be the real one, and another order would have others.", "The remaining notes are on the crystal's structure and ground state.", "In our tests on oxides, the gap in r²SCAN with a U missed measured ones by 0.5 eV on average, and was about as often too wide as too narrow.", "r²SCAN+U can choose the wrong magnetic order, or give one to a crystal that really has none."], "caution": "Some of these results are doubtful; see the notes after them.", "structure": {"cell": {"a": 9.436, "b": 8.641, "c": 9.825, "beta": 103.13}, "sites": [["Cs", "4e", 0.1938, 0.1108, 0.0559], ["Fe", "4e", 0.204, 0.6562, 0.9307], ["H", "4e", 0.4043, 0.0646, 0.511], ["B", "4e", 0.3409, 0.0433, 0.6974], ["P", "4e", 0.0746, 0.569, 0.203], ["P", "4e", 0.4185, 0.7321, 0.7174], ["O", "4e", 0.0717, 0.5099, 0.8105], ["O", "4e", 0.0843, 0.6641, 0.0748], ["O", "4e", 0.1012, 0.665, 0.3374], ["O", "4e", 0.1964, 0.0592, 0.7263], ["O", "4e", 0.3183, 0.0378, 0.543], ["O", "4e", 0.3445, 0.6317, 0.8077], ["O", "4e", 0.3543, 0.7154, 0.5621], ["O", "4e", 0.4177, 0.1849, 0.7528], ["O", "4e", 0.4211, 0.5945, 0.263]], "relaxed_in": "r²SCAN+U (U = 2.5 eV on Fe)", "starting_structure": "a measured one from the Crystallography Open Database"}, "values": {"is_altermagnet": true, "largest_spin_moment_within_a_sphere_μB": 4.03, "wave_type": "d", "mean_splitting_in_the_top_1_eV_of_filled_states_eV": 0.013, "mean_splitting_in_the_bottom_1_eV_of_empty_states_eV": 0.001, "largest_splitting_in_those_filled_states_eV": 0.076, "is_clearly_below_other_sorts_of_order": false, "best_other_order_less_best_altermagnet_meV_per_magnetic_atom": 0.2}, "ground_state": {"method": "r²SCAN+U", "program": "dft", "energy_above_hull_meV_per_atom": 0, "magnetic_order": "antiferromagnetic"}, "notes_on_the_results": {"notes": ["In the calculated order, spins are parallel out to 5.13 Å, and opposed in all of the Fe–Fe pairs at 5.17 Å and in none at 6.07 Å. The real crystal's pattern can be another.", "It is an altermagnet, of d-wave type. No translation or inversion takes one spin's atoms to the other's, but a twofold screw rotation does. So the two spins' bands are split, with a sign that changes across two surfaces through Γ. Of the orders that were searched, the best that isn't an altermagnet lies within 0.5 meV per Fe of it, which is too close to rank. That compares the best order of each sort on the structure and k-points of the search's rougher runs, and so leaves out what each gains by relaxing. An order that alternates from cell to cell is no altermagnet. For each of the 7 distinct ways to double the cell, the one that is most like this order was also run, with no atom moved from this order's own relaxed structure. The lowest of those, which alternates across the (100) planes, lies within 0.5 meV per Fe of it, which is too close to rank. The energy that is given for the best other order counts the lowest of the doubled cells too.", "The splittings leave out spin–orbit coupling, and are between each band and the same band of the other spin at its k-point. A mean splitting is over a mesh of 251 k-points that is skewed to keep off the planes where symmetry allows no splitting. The largest splitting found in the top 1 eV of the filled states is 0.076 eV, between −0.86 and −0.79 eV from the valence top, at a point near k = (0.22, 0.2, 0.09). Bands are paired in order of energy, which understates a splitting where they cross. Here k is in the reciprocal axes of the conventional cell."]}, "run_times": {"this_property": ["r²SCAN+U single point with band energies (60 atoms, 60 k-points, bands at 125 k-points, spin-polarised): 3.0 min on 16 vCPUs (AMD EPYC).", "r²SCAN+U single point, 8 runs (spin-polarised): from 45 s (60 atoms, 32 k-points) to 90 s (120 atoms, 16 k-points) on 16 vCPUs (AMD EPYC), summing to 8.9 min.", "Together these used 3.2 vCPU-hours."]}}